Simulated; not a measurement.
{"formula": "KSeF6", "space_group": "R-3m", "property": "relaxed structure and formation energy", "method": {"name": "r²SCAN", "program": "dft", "known_error": "On oxides and halides in our tests, it missed measured formation enthalpies by 0.07 eV per atom and volumes by 1% on average. Its competing phases and elements may have used any of our builds. Put on one zero, their energies agreed within 0.13 meV per atom in nine of ten, but about one magnetic run in fifty ended in another state."}, "notes": ["A learned potential took the relaxation's first steps, and DFT finished it. No distortion of lower symmetry was looked for, except any that an order of spins or orbitals brings, so the crystal may be unstable against one.", "The hull is built from a list of measured and predicted phases of these elements, in the same method. Most of those were relaxed by a learned potential and then loosely by DFT, which in a few left the potential's cell as it was.", "The formation energy is relative to bcc K, trigonal Se and F₂ molecules.", "Our list of phases has no other structure of this formula, so none was compared.", "Its gap is called direct or indirect in the zone of the magnetic cell, which is 4 times as large as the crystal's primitive cell and folds its bands.", "r²SCAN can choose the wrong magnetic order, or give one to a crystal that really has none."], "caution": "Some of these results are doubtful; see the notes after them.", "values": {"formation_energy_eV_per_atom": -2.07, "energy_above_hull_meV_per_atom": 48, "cohesive_energy_eV_per_atom": 3.15, "band_gap_eV": 0.73, "gap_is_direct": true, "least_direct_gap_eV": 0.73, "density_g_per_cm3": 3.27, "volume_Å3_per_atom": 14.75, "magnetic_order": "antiferromagnetic", "kind_of_order_is_decided_in_this_method": true, "net_moment_μB_per_formula_unit": 0.0, "dimensions_of_bonding": 3, "is_polar": false, "nearest_neighbours_Å": {"Se–F": 1.83, "K–F": 2.87}, "neighbours": {"K": "12 F (6 at 2.87 and 6 at 2.93 Å)", "Se": "6 F at 1.83 Å [SeF₆ octahedron]", "F": "1 Se at 1.83 Å and 2 K at 2.87 and 2.93 Å"}, "lowest_mixture_of_other_formulas": [{"formula": "SeF6", "space_group": "R-3", "share_of_atoms": 0.438, "formation_energy_eV_per_atom": -1.76, "structure_is_by_analogy": true}, {"formula": "KSeF5", "space_group": "Pnma", "share_of_atoms": 0.438, "formation_energy_eV_per_atom": -2.245, "structure_is_by_analogy": true}, {"formula": "KF", "space_group": "Fm-3m", "share_of_atoms": 0.125, "formation_energy_eV_per_atom": -2.929, "structure_is_from": "the Materials Project"}], "energy_above_that_mixture_meV_per_atom": 48}, "structure": {"cell": {"a": 7.516, "c": 7.235}, "sites": [["K", "3a", 0, 0, 0], ["Se", "3b", 0, 0, 0.5], ["F", "18h", 0.1133, 0.8867, 0.6493]], "relaxed_in": "r²SCAN", "before_relaxation": {"source": "a calculated one from the Alexandria database", "space_group": "R-3m", "cell": {"a": 7.709, "c": 7.429}, "sites": [["K", "3a", 0, 0, 0], ["Se", "3b", 0, 0, 0.5], ["F", "18h", 0.1121, 0.8879, 0.6478]]}}, "notes_on_the_results": {"notes": ["The relaxed crystal is itself among the listed phases, one from Alexandria.", "Where a spin is spread over several atoms, as here, the gap in r²SCAN was typically about half of HSE06's in our tests."]}, "run_times": {"relaxation_and_ground_state": ["The learned potential PET-MAD, first guess at the structure, which DFT may not use (8 atoms): 13 s on 4 vCPUs (AMD EPYC).", "r²SCAN single point, 7 runs: from 5 s (8 atoms, 160 k-points, light settings) to 15 s (8 atoms, 432 k-points, spin-polarised) on 4 vCPUs (Intel Xeon), summing to 64 s.", "r²SCAN single point, 5 runs (spin-polarised): from 9 s (16 atoms, 80 k-points, light settings) to 21 s (32 atoms, 108 k-points) on 16 vCPUs (Intel Xeon), summing to 71 s.", "r²SCAN relaxation (8 atoms, 160 k-points, spin-polarised, 6 steps): 24 s on 4 vCPUs (Intel Xeon).", "r²SCAN single point with band energies, 3 runs (32 atoms, 108 k-points, spin-polarised): from 29 s (bands at 7 k-points) to 47 s (bands at 49 k-points) on 16 vCPUs (Intel Xeon), summing to 1.9 min.", "Together these used 56 vCPU-minutes."]}}